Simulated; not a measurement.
{"formula": "BaAuScTe3", "space_group": "P2_1/m", "property": "band gap under pressure", "method": {"name": "r²SCAN+rVV10, from cells of slightly less and more volume with the shape and atoms relaxed, at 0 K", "program": "dft", "known_error": "In our tests of r²SCAN on nine mostly stiff crystals without moments, the gap's dE/d ln V was on average 1.0 eV from the measured one and its dE/dP 7 meV per GPa, though a soft crystal's error per GPa can be many times that."}, "notes": ["The remaining notes are on the crystal's structure and ground state.", "The ground state's two gaps alone don't show whether spin–orbit coupling has inverted the bands.", "Without spin–orbit coupling, a narrow gap in r²SCAN+rVV10 of a compound of Sb, Te, Hg or Tl can be too wide as well as too narrow.", "With spin–orbit coupling a gap in r²SCAN+rVV10 is usually too narrow, unless the bands are inverted, so it needn't be nearer the real one than the gap without."], "caution": "Some of these results are doubtful; see the notes after them.", "structure": {"cell": {"a": 8.697, "b": 4.363, "c": 10.063, "beta": 105.86}, "sites": [["Ba", "2e", 0.2103, 0.25, 0.267], ["Au", "2e", 0.0779, 0.25, 0.5899], ["Sc", "2e", 0.6809, 0.25, 0.1584], ["Te", "2e", 0.1013, 0.25, 0.8709], ["Te", "2e", 0.5528, 0.25, 0.8548], ["Te", "2e", 0.7305, 0.25, 0.4548]], "relaxed_in": "r²SCAN+rVV10", "starting_structure": "a calculated one from the Alexandria database"}, "values": {"gap_slope_with_pressure_meV_per_GPa": -30.9, "gap_slope_with_log_volume_eV": 1.1, "least_direct_gap_slope_with_log_volume_eV": -0.21, "hydrostatic_bulk_modulus_GPa": 35.7}, "ground_state": {"method": "r²SCAN+rVV10", "program": "dft", "energy_above_hull_meV_per_atom": 18, "band_gap_eV": 0.31, "band_gap_with_spin_orbit_eV": 0.2, "magnetic_order": "none"}, "notes_on_the_results": {"notes": ["With 1% less and more volume (steps of 0.01 in ln V), and the shape and atoms relaxed, the pressure changes by +0.36 and −0.35 GPa, which is a bulk modulus of 35.7 GPa. Each 1% of volume changes a by 0.84%, b by 0.22% and c by −0.13%, and the angles too.", "The r²SCAN+rVV10 gap changes by −11 meV when squeezed and by +11 meV when stretched, so dE/d ln V is 1.10 eV and dE/dP is −30.9 meV per GPa.", "The least direct gap changes by +2 meV when squeezed and by −2 meV when stretched, so its dE/d ln V is −0.21 eV and its dE/dP is 5.8 meV per GPa.", "A slope of under 1 eV in the volume is within the method's error, so even its sign is unsure.", "Spin–orbit coupling may invert the bands, and these values, which leave it out, could then be far off."]}, "run_times": {"this_property": ["r²SCAN+rVV10 relaxation in a fixed cell, 9 runs (12 atoms, 120 k-points): from 11 s (1 step) to 39 s (6 steps) on 16 vCPUs (AMD EPYC), summing to 3.6 min.", "r²SCAN+rVV10 single point with band energies, 3 runs (12 atoms, 60 k-points, bands at 35 k-points): 11 s each on 16 vCPUs (AMD EPYC), summing to 33 s.", "Together these used 67 vCPU-minutes."]}}